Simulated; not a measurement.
{"formula": "Gd3Y5O12", "space_group": "P1", "property": "relaxed structure and formation energy", "method": {"name": "r²SCAN", "program": "dft", "known_error": "On oxides and halides in our tests, it missed measured formation enthalpies by 0.07 eV per atom and volumes by 1% on average. Its competing phases and elements may have used any of our builds. Put on one zero, their energies agreed within 0.13 meV per atom in nine of ten, but about one magnetic run in fifty ended in another state."}, "notes": ["A learned potential took the relaxation's first steps, and DFT finished it. No distortion of lower symmetry was looked for, except any that an order of spins or orbitals brings, so the crystal may be unstable against one.", "The hull is built from a list of measured and predicted phases of these elements, in the same method. Most of those were relaxed by a learned potential and then loosely by DFT, which in a few left the potential's cell as it was.", "In our tests the cohesive energies of 22 transition metals missed by 0.4 eV per atom on average, and a compound carries its elements' errors in proportion.", "A label such as Gd1 counts that element's sites, in the structure's order.", "The formation energy is relative to ferromagnetic hcp Gd, hcp Y (ferromagnetic in r²SCAN, unlike the real metal; the moments lower that metal by about 40 meV per Y atom) and O₂ molecules.", "The relaxed crystal is itself among the listed phases, one from the Materials Project.", "The gap in r²SCAN is typically 20 to 30% too narrow, by our tests.", "r²SCAN can choose the wrong magnetic order, or give one to a crystal that really has none."], "caution": "Some of these results are doubtful; see the notes after them.", "structure": {"cell": {"a": 9.242, "b": 9.25, "c": 9.251, "alpha": 109.49, "beta": 109.4, "gamma": 109.46}, "sites": [["Gd", "1a", 0, 0, 0], ["Gd", "1a", 0.0315, 0.7498, 0.2182], ["Gd", "1a", 0.2193, 0.968, 0.6878], ["Gd", "1a", 0.2836, 0.4677, 0.2509], ["Gd", "1a", 0.5017, 0.9365, 0.4358], ["Gd", "1a", 0.7816, 0.4668, 0.7489], ["Y", "1a", 0.0005, 0.4988, 0.5008], ["Y", "1a", 0.2492, 0.219, 0.4696], ["Y", "1a", 0.2513, 0.7161, 0.967], ["Y", "1a", 0.4679, 0.6848, 0.7191], ["Y", "1a", 0.4998, 0.4355, 0.936], ["Y", "1a", 0.5346, 0.2509, 0.2185], ["Y", "1a", 0.7171, 0.9681, 0.1848], ["Y", "1a", 0.7506, 0.2182, 0.9693], ["Y", "1a", 0.7508, 0.7173, 0.4668], ["Y", "1a", 0.9677, 0.1849, 0.7171], ["O", "1a", 0.0135, 0.7483, 0.9559], ["O", "1a", 0.0193, 0.2598, 0.9973], ["O", "1a", 0.0234, 0.4458, 0.7276], ["O", "1a", 0.2085, 0.4463, 0.4598], ["O", "1a", 0.2198, 0.2313, 0.7098], ["O", "1a", 0.2404, 0.6764, 0.1947], ["O", "1a", 0.2615, 0.7568, 0.7401], ["O", "1a", 0.2848, 0.2071, 0.2322], ["O", "1a", 0.2928, 0.993, 0.4801], ["O", "1a", 0.479, 0.9878, 0.2031], ["O", "1a", 0.4826, 0.178, 0.9399], ["O", "1a", 0.4907, 0.6862, 0.9797], ["O", "1a", 0.5144, 0.4899, 0.198], ["O", "1a", 0.5178, 0.4565, 0.6966], ["O", "1a", 0.5252, 0.7288, 0.5132], ["O", "1a", 0.7109, 0.1861, 0.7007], ["O", "1a", 0.7158, 0.9476, 0.9265], ["O", "1a", 0.7397, 0.4783, 0.4969], ["O", "1a", 0.7634, 0.9573, 0.4358], ["O", "1a", 0.7785, 0.4862, 0.0097], ["O", "1a", 0.7939, 0.2497, 0.2393], ["O", "1a", 0.9784, 0.704, 0.4271], ["O", "1a", 0.9795, 0.9812, 0.2416], ["O", "1a", 0.9859, 0.9454, 0.7349]], "relaxed_in": "r²SCAN", "before_relaxation": {"source": "a calculated one from the Materials Project", "space_group": "P1", "cell": {"a": 9.245, "b": 9.252, "c": 9.252, "alpha": 109.49, "beta": 109.41, "gamma": 109.45}, "sites": [["Gd", "1a", 0, 0, 0], ["Gd", "1a", 0.0316, 0.7496, 0.2181], ["Gd", "1a", 0.2191, 0.9679, 0.6874], ["Gd", "1a", 0.2836, 0.4675, 0.2507], ["Gd", "1a", 0.5017, 0.9362, 0.4356], ["Gd", "1a", 0.782, 0.4668, 0.7491], ["Y", "1a", 0.0005, 0.4989, 0.5008], ["Y", "1a", 0.2496, 0.2188, 0.4693], ["Y", "1a", 0.2515, 0.7165, 0.9671], ["Y", "1a", 0.4676, 0.6844, 0.7189], ["Y", "1a", 0.5, 0.4353, 0.9357], ["Y", "1a", 0.5349, 0.2511, 0.2183], ["Y", "1a", 0.7172, 0.968, 0.1847], ["Y", "1a", 0.7505, 0.2178, 0.9689], ["Y", "1a", 0.7508, 0.7172, 0.4669], ["Y", "1a", 0.9679, 0.1849, 0.7171], ["O", "1a", 0.0138, 0.7484, 0.9563], ["O", "1a", 0.0191, 0.2596, 0.9971], ["O", "1a", 0.0238, 0.4461, 0.7279], ["O", "1a", 0.2083, 0.446, 0.4596], ["O", "1a", 0.2197, 0.231, 0.7091], ["O", "1a", 0.2405, 0.6763, 0.1945], ["O", "1a", 0.2614, 0.7567, 0.7399], ["O", "1a", 0.2851, 0.2071, 0.2319], ["O", "1a", 0.2928, 0.9927, 0.4796], ["O", "1a", 0.4792, 0.9881, 0.2032], ["O", "1a", 0.4827, 0.178, 0.9396], ["O", "1a", 0.4906, 0.6861, 0.9795], ["O", "1a", 0.5146, 0.4899, 0.1977], ["O", "1a", 0.518, 0.4564, 0.6963], ["O", "1a", 0.525, 0.7283, 0.5131], ["O", "1a", 0.7111, 0.186, 0.7005], ["O", "1a", 0.7155, 0.9472, 0.9261], ["O", "1a", 0.7398, 0.4784, 0.4968], ["O", "1a", 0.7634, 0.957, 0.4356], ["O", "1a", 0.7786, 0.4858, 0.0095], ["O", "1a", 0.7939, 0.2496, 0.2391], ["O", "1a", 0.9781, 0.704, 0.427], ["O", "1a", 0.9796, 0.9813, 0.2416], ["O", "1a", 0.986, 0.9455, 0.735]]}}, "values": {"formation_energy_eV_per_atom": -3.814, "energy_above_hull_meV_per_atom": 1, "cohesive_energy_eV_per_atom": 7.15, "band_gap_eV": 4.24, "gap_is_direct": false, "least_direct_gap_eV": 4.31, "density_g_per_cm3": 6.04, "volume_Å3_per_atom": 15.23, "magnetic_order": "ferrimagnetic", "kind_of_order_is_decided_in_this_method": false, "net_moment_μB_per_formula_unit": 7.0, "dimensions_of_bonding": 3, "is_polar": true, "nearest_neighbours_Å": {"Y–O": 2.25, "Gd–O": 2.28}, "neighbours": {"Gd1, Gd2, Gd3, Gd4, Gd5 and Gd6": "6 O at 2.28 to 2.37 Å", "Y1, Y2, Y3, Y4, Y5, Y6, Y7, Y8, Y9 and Y10": "6 O at 2.25 to 2.35 Å", "O1, O6 and O9": "3 Gd at 2.28 to 2.37 Å and 1 Y at 2.28 to 2.29 Å", "O2, O8, O15, O20, O22 and O23": "2 Y at 2.26 to 2.30 Å and 2 Gd at 2.28 to 2.37 Å", "O3, O4, O5, O7, O10, O13, O14, O17 and O19": "3 Y at 2.25 to 2.35 Å and 1 Gd at 2.28 to 2.37 Å", "O11 and O18": "3 Y at 2.26 to 2.35 Å and 1 Gd at 2.28 Å", "O12 and O21": "4 Y at 2.25 to 2.34 Å", "O16 and O24": "2 Gd at 2.28 to 2.30 Å and 2 Y at 2.28 to 2.33 Å"}, "shortest_distances_of_other_pairs_Å": {"Y–Y": 3.51, "Gd–Y": 3.54, "Gd–Gd": 3.56}, "lowest_mixture_of_other_formulas": [{"formula": "Y2O3", "space_group": "Ia-3", "share_of_atoms": 0.625, "formation_energy_eV_per_atom": -3.871, "structure_is_from": "the Materials Project"}, {"formula": "Gd2O3", "space_group": "Ia-3", "share_of_atoms": 0.375, "formation_energy_eV_per_atom": -3.722, "structure_is_from": "the Materials Project"}], "energy_above_that_mixture_meV_per_atom": 1}, "notes_on_the_results": {"notes": ["Through its 6 O, each Gd shares edges with 1 to 4 Gd and 2 to 5 Y, and corners with 1 to 2 Gd (Gd–O–Gd 123 to 125°) and 4 to 5 Y. Through its 6 O, each Y shares edges with 1 to 4 Gd and 2 to 5 Y, and corners with 1 to 4 Gd and 2 to 5 Y (Y–O–Y 123 to 127°).", "Another structure of this formula, one built by analogy in space group I2_12_12_1, lies 3 meV per atom above the crystal, which counts as a tie, and has nearly the same volume.", "The magnetic order is undecided, since the lowest states are too close to rank with confidence.", "The gap depends on the order: in r²SCAN and on the same k-points, another state, with opposed spins and no net moment, has a gap that is 0.06 eV wider.", "The band gap runs from the top of the valence bands at a point near k = (0.21, 0.22, −0.22) in the majority spin to the bottom of the conduction bands at Γ in the other. At their nearest, the two edges' k-points lie 0.25 Å⁻¹ apart. The least direct gap within one spin lies at Γ. Here k is in the reciprocal axes of the conventional cell."]}, "run_times": {"relaxation_and_ground_state": ["The learned potential PET-OMat, first guess at the structure, which DFT may not use (40 atoms): 8 s on 4 vCPUs (Intel Xeon).", "r²SCAN single point, 58 runs (spin-polarised): from 22 s (40 atoms, 3×3×3 k-mesh, light settings) to 7.2 min (80 atoms, 32 k-points) on 16 vCPUs, summing to 78 min.", "r²SCAN relaxation (40 atoms, 3×3×3 k-mesh, spin-polarised, 5 steps): 55 s on 16 vCPUs (AMD EPYC).", "r²SCAN single point with band energies, 2 runs (40 atoms, 4×4×4 k-mesh, spin-polarised): 87 s (bands at 15 k-points) and 2.6 min (bands at 82 k-points) on 16 vCPUs (AMD EPYC).", "r²SCAN single point with band energies (40 atoms, 4×4×4 k-mesh, bands at 36 k-points, spin-polarised): 6 s on one H100 GPU.", "Together these used 22 vCPU-hours and 6 s of an H100."]}}